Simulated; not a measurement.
{"formula": "OsBe4Si", "space_group": "F-43m", "property": "orbital make-up of the electronic states", "method": {"name": "r²SCAN, with Löwdin's projections of the states", "program": "our DFT code", "known_error": "In our tests on 61 crystals, our DFT code and VASP agreed within 0.05 eV on a centre and 1 point on a share nine times in ten, but another choice of orbitals often changes a share by 10 to 60% of itself, and typically moves a centre by 0.1 eV, or by 0.3 for an early metal's d and 0.7 for a metal's p."}, "notes": ["Our DFT code projects the states on free atoms' orbitals, made orthogonal by Löwdin's method, and our own script averages over energy, so counts and shares are approximate.", "A shell's centre is the mean energy of the middle 80% of its filled states, over all its element's atoms, and its marks are the means around their 10% and 90% points. Its count includes its share of the bonds, so a formally empty shell has one too.", "Energies are from the Fermi level, and states are counted down to −12 eV, or −17 for Si 3p. A shell may have gaps between its marks, so its centre is a mean and needn't be a level. Weight in a distant band can pull a mark far out, and the centre too.", "Densities of states are of both spins, and are converged to about 5%, except beside narrow peaks and in dips. Those at the Fermi level are averaged over about 0.1 eV, so beside a steep edge they take in its tail.", "These states are calculated without spin–orbit coupling, which would split Os 5d."], "caution": "Some of these results are doubtful; see the notes after them.", "structure": {"cell": {"a": 6}, "sites": [["Os", "4a", 0, 0, 0], ["Be", "16e", 0.6249, 0.6249, 0.6249], ["Si", "4c", 0.25, 0.25, 0.25]], "relaxed_in": "r²SCAN", "starting_structure": "a calculated one from the Alexandria database"}, "values": {"filled_shells": {"Os 5d": {"electrons_per_atom": 7.1, "centre_eV": -3.1, "lower_mark_eV": -6.5, "upper_mark_eV": -1.1}, "Si 3p": {"electrons_per_atom": 2.3, "centre_eV": -5.47, "lower_mark_eV": -8.6, "upper_mark_eV": -1.6}}, "states_at_the_fermi_level_per_eV_per_atom": 0.004, "mean_states_per_eV_per_atom_in_ranges_from_the_fermi_level": {"−1.5 to 0 eV": 0.29, "−0.3 to 0 eV": 0.13, "0 to 0.3 eV": 0.002, "0 to 1.5 eV": 0.05}, "shares_at_the_fermi_level_percent": {"Os 5d": 47, "Si 3p": 2, "the rest": 51}, "states_at_the_fermi_level_per_eV_per_atom_of_its_element": {"Os 5d": 0.012, "Si 3p": 0.001}}, "ground_state": {"method": "r²SCAN", "program": "our DFT code", "energy_above_hull_meV_per_atom": 0, "magnetic_order": "none"}, "notes_on_the_results": {"notes": ["Within 1.5 eV of the Fermi level the density of states, per eV and atom and averaged over about 0.1 eV, is highest (0.48) at −1.10 eV. Within 1.5 eV of the Fermi level it is lowest (0.002) at +0.15 eV.", "The rest of the states lies in shells that aren't named, such as most elements' outer s, or in no orbital, as between the atoms. At the Fermi level it is so large that the named shells are a poor description. Most metals' empty p shells aren't projected on, so their neighbours' counts and shares take in part of that weight.", "The remaining notes are on the crystal's structure and ground state.", "The ground state's bands, in r²SCAN, touch or overlap only slightly, and that functional can close a real gap."]}, "run_times": {"this_property": ["Our DFT code, r²SCAN single point with density of states (6 atoms, 10×10×10 k-mesh, 19×19×19 k-mesh for the density of states): 6 s on 4 vCPUs (AMD EPYC)."]}}